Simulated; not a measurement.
{"formula": "Ba6RhAs2Cl3", "space_group": "C2/m", "property": "spin–orbit splittings at the band edges", "method": {"name": "r²SCAN with spin–orbit coupling", "program": "dft", "known_error": "In our tests on 11 semiconductors with no atom heavier than tellurium, r²SCAN's split-off energies were typically 5% under the measured ones (in Carrier and Wei, arXiv:cond-mat/0403409), while its gaps are usually too narrow, and its spin splittings have had only one test against measurement (Sakano et al., arXiv:1205.3005)."}, "notes": ["The bands, and so the gap, were made self-consistent with spin–orbit coupling, with no atom moved.", "The crystal has an inversion, which with time reversal keeps every level twofold, so no band's spins are split.", "Coordinates of k are in the reciprocal axes of the conventional cell.", "The remaining notes are on the crystal's structure and ground state.", "In our tests on compounds of Rh, Ir, Pd, Pt or Au with oxygen or a halogen, the gap in r²SCAN+rVV10 was typically 30 to 50% narrower than HSE06's, which may itself be too wide."], "structure": {"cell": {"a": 8.011, "b": 13.876, "c": 7.953, "beta": 109.65}, "sites": [["Ba", "4i", 0.2448, 0, 0.7763], ["Ba", "8j", 0.2356, 0.1602, 0.2261], ["Rh", "2a", 0, 0, 0], ["As", "4g", 0, 0.3333, 0], ["Cl", "2d", 0, 0.5, 0.5], ["Cl", "4h", 0, 0.1675, 0.5]], "relaxed_in": "r²SCAN+rVV10", "starting_structure": "a calculated one from the Alexandria database"}, "values": {"r²SCAN_gap_without_the_coupling_eV": 1.78, "r²SCAN_gap_with_the_coupling_eV": 1.76, "valence_top_at": "near k = (0.62, 0, −0.38)", "conduction_bottom_at": "zone-boundary point k = (0.5, 0.5, 0)", "valence_spin_splitting_meV": 0, "valence_spin_splitting_coefficient_α_eV_Å": 0, "conduction_spin_splitting_meV": 0, "conduction_spin_splitting_coefficient_α_eV_Å": 0}, "ground_state": {"method": "r²SCAN+rVV10", "program": "dft", "energy_above_hull_meV_per_atom": 0, "magnetic_order": "none"}, "notes_on_the_results": {"notes": ["Without the coupling, neither edge is a threefold level that lies clear of the other bands, so no split-off energy is given."]}, "run_times": {"this_property": ["r²SCAN single point, 2 runs (12 atoms): 18 s (96 k-points) and 19 s (3×3×3 k-mesh) on 4 vCPUs (Intel Xeon).", "r²SCAN single point with band energies, 2 runs (12 atoms, 3×3×3 k-mesh): 7 s (bands at 71 k-points) and 12 s (bands at 81 k-points) on 16 vCPUs (AMD EPYC).", "r²SCAN single point with band energies (12 atoms, 3×3×3 k-mesh, bands at 15 k-points): 13 s on 4 vCPUs (Intel Xeon).", "r²SCAN+SOC single point with band energies (12 atoms, 3×3×3 k-mesh, with a search for the band edges over many further k-points): 45 s on 16 vCPUs (Intel Xeon).", "Together these used 20 vCPU-minutes."]}}